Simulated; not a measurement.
{"formula": "K2GeF8", "space_group": "C2/m", "property": "relaxed structure and formation energy", "method": {"name": "r²SCAN", "program": "dft", "known_error": "On oxides and halides in our tests, it missed measured formation enthalpies by 0.07 eV per atom and volumes by 1% on average. Its competing phases and elements may have used any of our builds. Put on one zero, their energies agreed within 0.13 meV per atom in nine of ten, but about one magnetic run in fifty ended in another state."}, "notes": ["The hull is built from a list of measured and predicted phases of these elements, in the same method. Most of those were relaxed by a learned potential and then loosely by DFT, which in a few left the potential's cell as it was.", "A label such as F1 counts that element's sites, in the structure's order.", "The formation energy is relative to bcc K, diamond Ge and F₂ molecules.", "Our list of phases has no other structure of this formula, so none was compared.", "The gap of a halide in r²SCAN is typically 25 to 35% too narrow, by our tests."], "values": {"formation_energy_eV_per_atom": -2.444, "energy_above_hull_meV_per_atom": 20, "cohesive_energy_eV_per_atom": 3.59, "band_gap_eV": 3.69, "gap_is_direct": true, "least_direct_gap_eV": 3.69, "density_g_per_cm3": 2.94, "volume_Å3_per_atom": 15.53, "magnetic_order": "none", "dimensions_of_bonding": 3, "is_polar": false, "nearest_neighbours_Å": {"F–F": 1.42, "Ge–F": 1.8, "K–F": 2.64}, "neighbours": {"K": "10 F at 2.64 to 3.34 Å [2 more F at 3.45 Å]", "Ge": "6 F (4 at 1.80 and 2 at 1.82 Å) [GeF₆ octahedron]", "F1": "1 Ge at 1.82 Å and 3 K (1 at 2.66 and 2 at 3.06 Å)", "F2": "1 F at 1.42 Å and 3 K (1 at 3.17 and 2 at 3.34 Å)", "F3": "1 Ge at 1.80 Å and 2 K at 2.64 and 2.75 Å"}, "shortest_distances_of_other_pairs_Å": {"K–Ge": 3.68}, "lowest_mixture_of_other_formulas": [{"formula": "K2GeF6", "space_group": "P-3m1", "share_of_atoms": 0.818, "formation_energy_eV_per_atom": -3.001, "structure_is_from": "the Materials Project"}, {"formula": "F2", "space_group": "C2/c", "share_of_atoms": 0.182, "formation_energy_eV_per_atom": -0.048, "structure_is_from": "the Materials Project"}], "energy_above_that_mixture_meV_per_atom": 20}, "structure": {"cell": {"a": 10.437, "b": 5.782, "c": 6.469, "beta": 118.93}, "sites": [["K", "4i", 0.2542, 0, 0.7512], ["Ge", "2a", 0, 0, 0], ["F", "4i", 0.1633, 0, 0.2893], ["F", "4i", 0.4233, 0, 0.4549], ["F", "8j", 0.0792, 0.2188, 0.8998]], "relaxed_in": "r²SCAN", "before_relaxation": {"source": "a calculated one from the Alexandria database", "space_group": "C2/m", "cell": {"a": 10.802, "b": 6.201, "c": 6.564, "beta": 122.13}, "sites": [["K", "4i", 0.2505, 0, 0.7642], ["Ge", "2a", 0, 0, 0], ["F", "4i", 0.1671, 0, 0.3053], ["F", "4i", 0.4213, 0, 0.4507], ["F", "8j", 0.0794, 0.2075, 0.9057]]}}, "notes_on_the_results": {"notes": ["DFT reaches this structure both by itself and after a learned potential has taken the relaxation's first steps. No distortion of lower symmetry was looked for, except any that an order of spins or orbitals brings, so the crystal may be unstable against one.", "No moments survive from a start with parallel spins.", "The band gap is direct, at the zone-boundary point k = (1, 0, 0). The conduction bands are as low at a point near k = (0.57, 0, −0.02), to within 0.01 eV. Here k is in the reciprocal axes of the conventional cell."]}, "run_times": {"relaxation_and_ground_state": ["The learned potential PET-MAD, first guess at the structure, which DFT may not use (11 atoms): 19 s on 4 vCPUs (Intel Xeon).", "r²SCAN single point, 2 runs (11 atoms, spin-polarised): 8 s (60 k-points) and 15 s (48 k-points) on 4 vCPUs (Intel Xeon).", "r²SCAN relaxation, 3 runs (11 atoms): from 11 s (36 k-points, 7 steps) to 30 s (60 k-points, 8 steps) on 4 vCPUs (Intel Xeon), summing to 55 s.", "r²SCAN relaxation (11 atoms, 245 k-points, 2 steps): 5 s on 16 vCPUs (AMD EPYC).", "r²SCAN single point with band energies (11 atoms, 60 k-points, bands at 118 k-points): 6 s on 16 vCPUs (AMD EPYC).", "r²SCAN single point with band energies (11 atoms, 60 k-points, bands at 44 k-points): 11 s on 4 vCPUs (Intel Xeon).", "Together these used 10 vCPU-minutes."]}}